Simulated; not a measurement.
{"formula": "PdPtAuIn", "space_group": "Pmmm", "property": "orbital make-up of the electronic states", "method": {"name": "r²SCAN, with Löwdin's projections of the states", "program": "our DFT code", "known_error": "In our tests on 61 crystals, our DFT code and VASP agreed within 0.05 eV on a centre and 1 point on a share nine times in ten, but another choice of orbitals often changes a share by 10 to 60% of itself, and typically moves a centre by 0.1 eV, or by 0.3 for an early metal's d and 0.7 for a metal's p."}, "notes": ["Our DFT code projects the states on free atoms' orbitals, made orthogonal by Löwdin's method, and our own script averages over energy, so counts and shares are approximate.", "A shell's centre is the mean energy of the middle 80% of its filled states, over all its element's atoms, and its marks are the means around their 10% and 90% points. Its count includes its share of the bonds, so a formally empty shell has one too.", "Energies are from the Fermi level, and states are counted down to −12 eV, or −17 for In 5s and In 5p. A shell may have gaps between its marks, so its centre is a mean and needn't be a level. Weight in a distant band can pull a mark far out, and the centre too.", "Densities of states are of both spins, and are converged to about 5%, except beside narrow peaks and in dips. Those at the Fermi level are averaged over about 0.1 eV, so beside a steep edge they take in its tail.", "The rest of the states lies in shells that aren't named, such as most elements' outer s, or in no orbital, as between the atoms. Most metals' empty p shells aren't projected on, so their neighbours' counts and shares take in part of that weight.", "These states are calculated without spin–orbit coupling, which would split Au 5d, In 5p and Pt 5d."], "values": {"filled_shells": {"Pd 4d": {"electrons_per_atom": 9.4, "centre_eV": -2.75, "lower_mark_eV": -5.1, "upper_mark_eV": -1.2}, "Pt 5d": {"electrons_per_atom": 9.1, "centre_eV": -2.88, "lower_mark_eV": -5.4, "upper_mark_eV": -1.1}, "Au 5d": {"electrons_per_atom": 9.6, "centre_eV": -4.64, "lower_mark_eV": -6.0, "upper_mark_eV": -2.1}, "In 5s": {"electrons_per_atom": 1.2, "centre_eV": -6.1, "lower_mark_eV": -8.8, "upper_mark_eV": -0.8}, "In 5p": {"electrons_per_atom": 2.0, "centre_eV": -4.51, "lower_mark_eV": -7.3, "upper_mark_eV": -1.4}}, "states_at_the_fermi_level_per_eV_per_atom": 0.16, "mean_states_per_eV_per_atom_in_ranges_from_the_fermi_level": {"−1.5 to 0 eV": 0.68, "−0.3 to 0 eV": 0.19, "0 to 0.3 eV": 0.13, "0 to 1.5 eV": 0.29}, "shares_at_the_fermi_level_percent": {"In 5p": 26, "Pt 5d": 18, "In 5s": 15, "Pd 4d": 15, "Au 5d": 6, "the rest": 21}, "states_at_the_fermi_level_per_eV_per_atom_of_its_element": {"Pd 4d": 0.093, "Pt 5d": 0.11, "Au 5d": 0.036, "In 5s": 0.097, "In 5p": 0.16}}, "structure": {"cell": {"a": 3.884, "b": 4.135, "c": 4.154}, "sites": [["Pd", "1a", 0, 0, 0], ["Pt", "1g", 0, 0.5, 0.5], ["Au", "1f", 0.5, 0.5, 0], ["In", "1d", 0.5, 0, 0.5]], "relaxed_in": "r²SCAN", "starting_structure": "a calculated one from the Alexandria database"}, "ground_state": {"method": "r²SCAN", "program": "our DFT code", "energy_above_hull_meV_per_atom": 0, "magnetic_order": "none"}, "notes_on_the_results": {"notes": ["Within 1.5 eV of the Fermi level the density of states, per eV and atom and averaged over about 0.1 eV, is highest (1.14) at −0.90 eV. Within 1.5 eV of the Fermi level it is lowest (0.13) at +0.25 eV."]}, "run_times": {"this_property": ["Our DFT code, r²SCAN single point with density of states (4 atoms, 9×9×9 k-mesh, 4,352-point k-mesh for the density of states): 39 s on 4 vCPUs (AMD EPYC)."]}}